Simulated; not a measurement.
{"formula": "Mg5Sn2Si2", "space_group": "Cmce", "property": "plasma frequency and Fermi velocity", "method": {"name": "r²SCAN", "program": "The DFT code and BoltzTraP2 26.3.1", "known_error": "In our tests on 28 metals, its plasma frequencies missed the measured ones by 13% in the median and were mostly too high, most of all in the magnets Fe and FeSn, at 1.7 and 2.6 times the measured."}, "notes": ["BoltzTraP2 interpolated the bands from 13328 irreducible k-points. The sums over the Fermi surface are at 300 K, without spin–orbit coupling. The plasma frequency is Drude's, unscreened. All electrons are taken to have one mean free path λ, which isn't calculated. Correlations that make electrons heavier are left out."], "structure": {"cell": {"a": 16.226, "b": 6.849, "c": 6.873}, "sites": [["Mg", "4a", 0, 0, 0], ["Mg", "16g", 0.121, 0.1797, 0.3198], ["Sn", "8d", 0.2335, 0, 0], ["Si", "8f", 0, 0.1217, 0.6221]], "relaxed_in": "r²SCAN", "starting_structure": "a calculated one from the Alexandria database"}, "values": {"plasma_frequency_eV": 4.42, "rms_fermi_velocity_1e5_m_per_s": 9.62, "resistivity_times_mean_free_path_1e-16_ohm_m2": 26.0, "lowest_plasma_frequency_eV": 0.88, "highest_plasma_frequency_eV": 5.62, "resistivity_times_mean_free_path_along_best_axis_1e-16_ohm_m2": 16.8, "resistivity_times_mean_free_path_along_worst_axis_1e-16_ohm_m2": 430}, "ground_state": {"method": "r²SCAN", "program": "dft", "energy_above_hull_meV_per_atom": 102, "magnetic_order": "none"}, "notes_on_the_results": {"notes": ["The plasma frequency is 5.62 eV along c, 5.12 along b and 0.88 along a, with a root mean square of 4.42. On their own k-mesh, these sums have 0.17 states per eV and atom at the Fermi level.", "The resistivity times λ is 16.8 × 10⁻¹⁶ Ω m² along c, 18.6 along b and 430 along a, with a harmonic mean of 26.0."]}, "run_times": {"this_property": ["r²SCAN single point with band energies, 22 runs (18 atoms, 120 k-points): from 8 s (bands at 42 k-points) to 3.2 min (bands at 1,666 k-points) on 16 vCPUs, summing to 25 min.", "BoltzTraP2, band interpolation and Boltzmann transport, 5 runs (18 atoms, 6 bands): from 3 s (42 irreducible k-points) to 16 s (1,750 irreducible k-points) on 4 vCPUs (AMD EPYC), summing to 34 s.", "BoltzTraP2, band interpolation and Boltzmann transport, 2 runs (18 atoms, 6 bands): 88 s (4,914 irreducible k-points) and 11 min (13,328 irreducible k-points) on 32 vCPUs.", "Together these used 14 vCPU-hours."]}}